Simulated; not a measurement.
{"formula": "Ba2ScPd7P3", "space_group": "I-4m2", "property": "orbital make-up of the electronic states", "method": {"name": "r²SCAN, with Löwdin's projections of the states", "program": "our DFT code", "known_error": "In our tests on 61 crystals, our DFT code and VASP agreed within 0.05 eV on a centre and 1 point on a share nine times in ten, but another choice of orbitals often changes a share by 10 to 60% of itself, and typically moves a centre by 0.1 eV, or by 0.3 for an early metal's d and 0.7 for a metal's p."}, "notes": ["Our DFT code projects the states on free atoms' orbitals, made orthogonal by Löwdin's method, and our own script averages over energy, so counts and shares are approximate.", "A shell's centre is the mean energy of the middle 80% of its filled states, over all its element's atoms, and its marks are the means around their 10% and 90% points. Its count includes its share of the bonds, so a formally empty shell has one too.", "Energies are from the Fermi level, and states are counted down to −12 eV, or −17 for Ba 5p, Sc 3d and P 3p. A shell may have gaps between its marks, so its centre is a mean and needn't be a level. Weight in a distant band can pull a mark far out, and the centre too.", "Densities of states are of both spins, and are converged to about 5%, except beside narrow peaks and in dips. Those at the Fermi level are averaged over about 0.1 eV, so beside a steep edge they take in its tail.", "The rest of the states lies in shells that aren't named, such as most elements' outer s, or in no orbital, as between the atoms. Most metals' empty p shells aren't projected on, so their neighbours' counts and shares take in part of that weight.", "The empty d shell of Ba is projected on for the shares, and not for the counts.", "The d shells of Ba and Sc are wide enough to take in part of the neighbours' states, so their weight in the filled states and at the Fermi level can be too high.", "These states are calculated without spin–orbit coupling, which would split Ba 5p."], "values": {"filled_shells": {"Ba 5p": {"electrons_per_atom": 6.0, "centre_eV": -12.86, "lower_mark_eV": -13.3, "upper_mark_eV": -10.5}, "Sc 3d": {"electrons_per_atom": 1.6, "centre_eV": -2.8, "lower_mark_eV": -4.7, "upper_mark_eV": -0.5}, "Pd 4d": {"electrons_per_atom": 9.3, "centre_eV": -3.08, "lower_mark_eV": -4.8, "upper_mark_eV": -1.5}, "P 3p": {"electrons_per_atom": 4.0, "centre_eV": -3.33, "lower_mark_eV": -5.5, "upper_mark_eV": -0.4}}, "states_at_the_fermi_level_per_eV_per_atom": 0.36, "mean_states_per_eV_per_atom_in_ranges_from_the_fermi_level": {"−1.5 to 0 eV": 0.58, "−0.3 to 0 eV": 0.63, "0 to 0.3 eV": 0.34, "0 to 1.5 eV": 0.3}, "shares_at_the_fermi_level_percent": {"Pd 4d": 39, "P 3p": 33, "Ba 5d": 10, "Sc 3d": 5, "the rest": 13}, "states_at_the_fermi_level_per_eV_per_atom_of_its_element": {"Ba 5d": 0.24, "Sc 3d": 0.24, "Pd 4d": 0.26, "P 3p": 0.51}}, "structure": {"cell": {"a": 4.253, "c": 27.226}, "sites": [["Ba", "4e", 0, 0, 0.1636], ["Sc", "2a", 0, 0, 0], ["Pd", "2b", 0, 0, 0.5], ["Pd", "4e", 0, 0, 0.2924], ["Pd", "4f", 0, 0.5, 0.0667], ["Pd", "4f", 0, 0.5, 0.5673], ["P", "2c", 0, 0.5, 0.25], ["P", "4e", 0, 0, 0.388]], "relaxed_in": "r²SCAN", "starting_structure": "a calculated one, made by putting other elements into a structure from the Materials Project or the Crystallography Open Database and relaxing it with the learned potential PET-OMat"}, "ground_state": {"method": "r²SCAN", "program": "our DFT code", "energy_above_hull_meV_per_atom": 60, "magnetic_order": "none"}, "notes_on_the_results": {"notes": ["Within 1.5 eV of the Fermi level the density of states, per eV and atom and averaged over about 0.1 eV, is highest (0.93) at the lower end of that range. Within 1.5 eV of the Fermi level it is lowest (0.24) at +1.05 eV."]}, "run_times": {"this_property": ["Our DFT code, r²SCAN single point with density of states, 2 runs (13 atoms, 9×9×9 k-mesh, 16×16×16 k-mesh for the density of states): 2.6 to 4.4 min each on 16 vCPUs (Intel Xeon).", "Of these, the runs added for the analysis of the shells (methods run: r²SCAN) used 70 vCPU-minutes.", "Of these, the runs added for the analysis of the Fermi level (methods run: r²SCAN) used 42 vCPU-minutes.", "A calculation may also rest on runs that weren't added for it."]}}